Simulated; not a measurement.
{"property": "binding energies and charge levels of a defect pair", "host": "rock-salt MgO", "formula": "MgO", "space_group": "Fm-3m", "defect": "Ga on a site of Mg next to Li on a site of Mg", "symbol": "Ga_Mg–Li_Mg", "method": "The defects' values and the gaps are calculated by DFT, and not measured. The main ones are the hybrid HSE06's, with PBE0's and r²SCAN's beside them where those were obtained. The program is the DFT code, a plane-wave PAW code, at 420 eV, with one mean-value k-point in each supercell. In every functional the cell is held at r²SCAN's lattice, and the host's sites and the distances between them are r²SCAN's. At each charge r²SCAN relaxed many starts in the small cell (sites, bonds made or broken, spins and random moves), and the best of those in the main cell. HSE06 then relaxed the best few at the charges that might be stable, with further starts where a carrier might settle on one atom. PBE0, whose gap is wider, relaxed HSE06's lowest states again. Charged cells have Kumagai and Oba's correction (Phys. Rev. B 89, 195205), by our own code, with the static permittivity. Band edges are the perfect crystal's in the same functional, a hybrid's from a coarse mesh plus r²SCAN's change to a fine one, and they aren't shifted to the measured gap. As a check of the size, r²SCAN's lowest structures were relaxed again in the large cell. There is no spin–orbit coupling, dispersion term or vibrational energy. Each run's spin is collinear and fixed. Open shells with no net spin were tried only on dangling bonds in a covalent crystal, or where some moments had turned over by themselves. Holes on separate anions were mostly tried only with parallel spins, so their net spin is undecided.", "known_error": "Against 60 measured levels of pairs, most of them in Si and none a deep one in an oxide, this method's HSE06 missed by 0.09 eV on average and by at most 0.42, so close levels or spins may be in the wrong order, and 14 of the 60 came out metastable or at or beyond a band's edge. Against 18 measured binding energies HSE06 missed by 0.21 eV on average and by at most 0.74, nearly always binding too strongly. Other functionals' values weren't checked against measurements. Levels in wide-gap oxides and nitrides are probably less sure, since they move with the share of exact exchange. The large cell moved about 95% of r²SCAN's levels and bindings by 0.09 eV or less, though it tends to move a layered host's further. Searching 61 defects again, with three times the random moves, found a lower state in HSE06 for 5 of them, by 0.2 to 0.5 eV, and at 7 of 183 stable charges.", "definitions": "The two parts are nearest neighbours of their kinds of site, and an interstitial lies beside its partner or on an atom beside it. A binding energy is the separate parts' energy less the pair's, so it's positive where they attract. At a fixed charge the parts share it in the cheapest way that their counted states allow, which may leave a hole (h⁺) or an electron (e⁻) to the crystal. At a given Fermi level each has its own stable charge, and electrons come and go at that level. A neutral defect is the lowest of its neutral state and its charged ones with their carriers given to the crystal, at the band's edge or self-trapped. Each charge has the lowest sites, shape and spin that were found for it, so a level may join states on unlike sites. Levels are thermodynamic. Stable charges, structures and unlabelled values are HSE06's. A level at or just beyond an edge is of a localised state, and may lie inside the real gap, above all where HSE06's is too narrow. Another functional's values are for the same charges, from its own valence band, and may lie outside its own gap. They're left out where no such state was obtained in it, or its lowest isn't counted. A state isn't counted if a carrier has over 30% of its weight spread on the far half of the atoms, so shallow, hydrogen-like levels are missing, and such a donor or acceptor shows as charged across the gap. Nor is one in which the host breaks down at an extreme charge, by joining its anions with more holes than the parts bring or by further atoms leaving their sites, though most that have a milder charge's shape do count, as do most pairs with v_O at +2. Such states weren't searched in full. A state's energy is its cell's less the perfect cell's, with its electrons exchanged at the valence band's top and no reservoir for its atoms. Its nearest atoms are in Å from its middle. An atom's moment is the spin in its share of the cell, which can be a neighbour's dangling bond's. A small v is a vacancy.", "notes_with_values_in_HSE06_unless_they_name_another_method": [], "band_gap_eV": {"HSE06": 6.54, "PBE0": 7.28, "r2SCAN": 5.68}, "binding_energies": {"at_fixed_charge": [{"reaction": "Ga_Mg(+1) + Li_Mg(0) → Ga_Mg–Li_Mg(+1)", "binding_eV": {"HSE06": 0.13, "PBE0": 0.13}}, {"reaction": "Ga_Mg(+1) + Li_Mg(-1) → Ga_Mg–Li_Mg(0)", "binding_eV": {"HSE06": 0.46, "PBE0": 0.47, "r2SCAN": 0.47, "r2SCAN_in_the_large_cell": 0.46}}, {"reaction": "Ga_Mg(-1) + Li_Mg(-1) → Ga_Mg–Li_Mg(-2)", "binding_eV": {"HSE06": -0.37, "PBE0": -0.37, "r2SCAN": -0.37, "r2SCAN_in_the_large_cell": -0.36}}], "by_fermi_level_in_HSE06": [{"fermi_level": "the valence band's top", "reaction": "Ga_Mg(+1) + Li_Mg(+1) + e⁻ → Ga_Mg–Li_Mg(+1)", "binding_eV": {"HSE06": 0.1}}, {"fermi_level": "mid-gap", "reaction": "Ga_Mg(+1) + Li_Mg(-1) → Ga_Mg–Li_Mg(0)", "binding_eV": {"HSE06": 0.46}}, {"fermi_level": "the conduction band's bottom", "reaction": "Ga_Mg(-1) + Li_Mg(-1) → Ga_Mg–Li_Mg(-2)", "binding_eV": {"HSE06": -0.37}}], "between_neutral_defects_in_HSE06": {"binding_eV": {"HSE06": 6.0}, "with_their_carriers_in_the_crystal": []}, "further_apart_in_r2SCAN": {"charge": 0, "about": "Some pairings beyond nearest neighbours, on the nearest pair's kinds of site, each relaxed once at its spin, with no search. A negative energy means that it's bound more strongly.", "pairings": [{"sites_apart_Å": 4.21, "energy_above_the_nearest_pair_eV": {"r2SCAN": -0.01}}]}}, "stable_charges_in_HSE06": [1, 0, -2], "charge_transition_levels": [{"transition": "(+1/0)", "above_valence_band_eV": {"HSE06": 0.04, "PBE0": 0.41}, "below_conduction_band_in_HSE06_eV": 6.5}, {"transition": "(0/-2)", "above_valence_band_eV": {"HSE06": 6.1, "PBE0": 6.48, "r2SCAN": 5.33, "r2SCAN_in_the_large_cell": 5.31}, "below_conduction_band_in_HSE06_eV": 0.44}], "levels_of_metastable_charges_between": [{"transition": "(0/-1)", "above_valence_band_eV": {"HSE06": 6.28, "r2SCAN": 5.47}, "below_conduction_band_in_HSE06_eV": 0.26}, {"transition": "(-1/-2)", "above_valence_band_eV": {"HSE06": 5.92, "r2SCAN": 5.19}, "below_conduction_band_in_HSE06_eV": 0.62}], "parts_alone": {"Ga_Mg": {"stable_charges_in_HSE06": [1, -1], "charge_transition_levels": [{"transition": "(+1/-1)", "above_valence_band_eV": {"HSE06": 5.68, "PBE0": 6.07, "r2SCAN": 4.91, "r2SCAN_in_the_large_cell": 4.9}, "below_conduction_band_in_HSE06_eV": 0.86}], "levels_of_metastable_charges_between": [{"transition": "(+1/0)", "above_valence_band_eV": {"HSE06": 5.91, "PBE0": 6.3, "r2SCAN": 5.1, "r2SCAN_in_the_large_cell": 5.1}, "below_conduction_band_in_HSE06_eV": 0.63}, {"transition": "(0/-1)", "above_valence_band_eV": {"HSE06": 5.45, "PBE0": 5.83, "r2SCAN": 4.72, "r2SCAN_in_the_large_cell": 4.69}, "below_conduction_band_in_HSE06_eV": 1.09}]}, "Li_Mg": {"stable_charges_in_HSE06": [1, 0, -1], "charge_transition_levels": [{"transition": "(+1/0)", "above_valence_band_eV": {"HSE06": 0.03, "PBE0": 0.39}, "below_conduction_band_in_HSE06_eV": 6.51}, {"transition": "(0/-1)", "above_valence_band_eV": {"HSE06": 0.38, "PBE0": 0.74}, "below_conduction_band_in_HSE06_eV": 6.16}]}}, "states": [{"method": "HSE06", "charge": 2, "stable_for_fermi_levels_eV": null, "net_spin_μB": 2, "structure": "One Ga lies on a 6-fold site of Mg, with 6 O at 2.01 to 2.04 Å. One Li lies on a 6-fold site of Mg, with 6 O at 1.97 to 2.28 Å. Those two atoms are 2.77 Å apart. Its largest moments, in μB, are 0.58 on O, 0.55 on O and 0.51 on O.", "energy_eV": {"HSE06": -136.413}, "of_which_Kumagai_Oba_correction_eV": 0.568}, {"method": "HSE06", "charge": 1, "stable_for_fermi_levels_eV": [0.0, 0.04], "net_spin_μB": 1, "structure": "One Ga lies on a 6-fold site of Mg, with 6 O at 1.99 to 2.06 Å. One Li lies on a 6-fold site of Mg, with 6 O at 1.96 to 2.31 Å. Those two atoms are 2.98 Å apart. Its largest moments, in μB, are 0.69 on O.", "energy_eV": {"HSE06": -136.695}, "of_which_Kumagai_Oba_correction_eV": 0.126, "nearest_atoms": ["Ga -1.05 -1.05 -0.10", "Li 1.05 1.05 0.10", "O 1.02 1.02 2.05", "O 0.94 -1.12 -0.11", "O -1.12 0.94 -0.11", "O -1.08 -1.08 1.93", "O -1.07 -1.07 -2.13", "O -3.11 -1.08 -0.10", "O -1.09 -3.11 -0.10", "O 3.14 1.01 -0.12", "O 1.01 3.14 -0.12", "O 1.02 1.02 -2.21", "Mg 3.10 1.02 1.99", "Mg 1.02 3.10 1.99", "Mg 1.03 -1.06 2.00", "Mg -1.06 1.04 2.00", "Mg 3.10 3.10 -0.10"]}, {"method": "HSE06", "charge": 0, "stable_for_fermi_levels_eV": [0.04, 6.1], "net_spin_μB": 0, "structure": "One Ga lies on a 6-fold site of Mg, with 6 O at 1.98 to 2.07 Å. One Li lies on a 6-fold site of Mg, with 6 O at 2.11 to 2.19 Å. Those two atoms are 2.97 Å apart.", "energy_eV": {"HSE06": -136.654}, "of_which_Kumagai_Oba_correction_eV": 0, "nearest_atoms": ["Ga -1.05 -1.05 0.00", "Li 1.05 1.05 0.00", "O 0.93 -1.14 0.00", "O -1.14 0.93 0.00", "O -1.09 -1.09 2.03", "O -1.09 -1.09 -2.03", "O -1.09 -3.12 0.00", "O -3.12 -1.09 0.00", "O 3.16 1.01 0.00", "O 1.01 3.16 0.00", "O 1.01 1.01 -2.15", "O 1.01 1.01 2.16", "Mg 3.09 3.09 0.00", "Mg 1.02 3.09 -2.07", "Mg 3.09 1.02 -2.07", "Mg 1.02 3.09 2.07", "Mg 3.09 1.02 2.07", "Mg 3.11 -1.05 0.00"]}, {"method": "HSE06", "charge": -1, "stable_for_fermi_levels_eV": null, "net_spin_μB": 1, "structure": "One Ga lies on a 6-fold site of Mg, with 6 O at 2.03 to 2.35 Å. One Li lies on a 6-fold site of Mg, with 6 O at 2.10 to 2.21 Å. Those two atoms are 2.90 Å apart. Its largest moments, in μB, are 0.41 on Ga.", "energy_eV": {"HSE06": -130.378}, "of_which_Kumagai_Oba_correction_eV": 0.197}, {"method": "HSE06", "charge": -2, "stable_for_fermi_levels_eV": [6.1, 6.54], "net_spin_μB": 0, "structure": "One Ga lies on a 6-fold site of Mg, with 6 O at 2.20 to 2.43 Å. One Li lies on a 6-fold site of Mg, with 6 O at 2.16 to 2.19 Å. Those two atoms are 2.88 Å apart.", "energy_eV": {"HSE06": -124.455}, "of_which_Kumagai_Oba_correction_eV": 0.753, "nearest_atoms": ["Ga -1.02 -1.02 0.00", "Li 1.02 1.02 0.00", "O 1.00 1.00 -2.16", "O 3.18 1.01 0.00", "O 1.01 3.18 0.00", "O 1.00 1.00 2.16", "O -1.16 1.18 0.00", "O 1.17 -1.17 0.00", "O -1.09 -1.09 2.31", "O -1.09 -1.09 -2.31", "O -1.09 -3.44 0.00", "O -3.45 -1.09 0.00", "Mg 1.00 -1.07 2.08", "Mg -1.07 1.00 2.08", "Mg 1.00 -1.07 -2.08", "Mg -1.07 1.00 -2.08", "Mg 3.07 1.00 -2.06", "Mg 1.00 3.07 -2.07", "Mg 3.08 3.07 0.00", "Mg 1.00 3.07 2.07", "Mg 3.07 1.00 2.07"]}], "search": {"charges_tried": [-4, -3, -2, -1, 0, 1, 2], "r2SCAN_relaxations_in_the_small_cell": 258, "r2SCAN_relaxations_in_the_main_cell": 24, "HSE06_relaxations": 13}, "host_crystal": {"lattice": "relaxed in r²SCAN", "primitive_cell_Å": ["2.1022 -2.1022 0.0000", "-2.1022 0.0000 -2.1022", "2.1022 2.1022 0.0000"], "atoms_Å": ["Mg 0.0000 0.0000 0.0000", "O 2.1022 0.0000 0.0000"], "static_permittivity_in_r2SCAN_xx_yy_zz": [9.8, 9.8, 9.8], "supercells": {"small": {"atoms": 78, "nearest_image_Å": 9.9}, "main": {"atoms": 160, "nearest_image_Å": 12.6, "matrix": [[1, 4, 5], [-1, -2, 3], [3, -2, -1]], "k_point": [0.23, -0.23, -0.25]}, "large": {"atoms": 350, "nearest_image_Å": 16}}}, "run_times": ["search of many r²SCAN relaxations, four at a time, in the small cell, 10 runs (78 atoms): 317 to 1,129 s each on 16 vCPUs (AMD EPYC).", "r²SCAN relaxation, in the main cell, 26 runs: 43 to 166 s each on 8 vCPUs (AMD EPYC, Intel Xeon).", "HSE06 band edges, in the primitive cell (2 atoms): 10 s on 32 vCPUs (AMD EPYC).", "r²SCAN band edges, in the primitive cell, 2 runs (2 atoms): 6 to 21 s each on 32 vCPUs (AMD EPYC).", "HSE06 relaxation, in the main cell, 14 runs: 5 to 26 s each on one H100.", "r²SCAN relaxation, in the large cell, 4 runs: 5 to 8 s each on one H100.", "PBE0 relaxation, in the main cell, 4 runs: 5 to 9 s each on one H100.", "PBE0 band edges, in the primitive cell (2 atoms): 7 s on 32 vCPUs (AMD EPYC)."]}